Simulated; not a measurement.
{"formula": "CaMn2F6", "space_group": "P4_2/mnm", "property": "lattice thermal conductivity", "of": {"temperature_K": 600}, "method": {"name": "the phonons' Boltzmann equation with three-phonon, four-phonon and isotope scattering but none by spins, and wave-like tunnelling between branches, on forces from r²SCAN+U", "program": "The DFT code, phono3py 4.13 and FourPhonon 1.3, with our own scripts for the force constants", "known_error": "In our tests near 300 K, some in PBEsol, crystals that were too anharmonic for this method or had imaginary modes came out at 0.3 to 4 times the measured value."}, "notes": ["The crystal is taken as perfectly ordered, and any mixing of its elements on one kind of site, as in a solid solution, would usually lower the conductivity, and greatly if their masses differ widely.", "The forces are those of the antiferromagnetic state that was calculated, at 0 K. Heat that the spins carry is left out, and so is their scattering of phonons. That scattering would lower the lattice's part, above all where the spins are disordered. In our test at 300 K, MnF₂, MnO and MnTe, and NiO and Fe₂O₃ with a U, came out at 0.7 to 1.4 times their measured conductivities, but Cr₂O₃ at 3.4 times.", "An element's sites are numbered in the order in which the structure lists them.", "Wavevectors q are in the reciprocal axes of the conventional cell.", "The remaining notes are on the crystal's structure and ground state.", "In our tests on five chlorides and bromides, the gap in r²SCAN with a U was up to 1.5 eV too narrow. We have tested no fluoride, whose gap may be several eV too narrow.", "r²SCAN+U can choose the wrong magnetic order, or give one to a crystal that really has none."], "caution": "Some of these results are doubtful; see the notes after them.", "values": {"conductivity_W_per_m_K": null}, "structure": {"cell": {"a": 4.986, "c": 10.163}, "sites": [["Ca", "2a", 0, 0, 0], ["Mn", "4e", 0, 0, 0.3328], ["F", "4f", 0.3154, 0.3154, 0], ["F", "8j", 0.3001, 0.3001, 0.3259]], "relaxed_in": "r²SCAN+U (U = 1.7 eV on Mn)", "starting_structure": "a calculated one from the Alexandria database"}, "ground_state": {"method": "r²SCAN+U", "program": "dft", "energy_above_hull_meV_per_atom": 32, "magnetic_order": "antiferromagnetic"}, "notes_on_the_results": {"notes": ["The conductivity isn't settled, since in displacements as large as thermal motion's at 600 K the cubic forces are 34.7% of the harmonic ones, and we trust force constants of the lattice at rest only up to 30%. The fitted force constants give no imaginary phonon.", "Its phonons' widths are on average 9.8% of their frequencies, where we trust this perturbation theory only up to 8%. Without four-phonon scattering, whose calculated rates are unsure once they are so high, the mean width would be 6.0%. The solution itself came to 2.45 W/(m K), as a mean over directions. That and the figures below may be far off, and count as no values. In our tests, crystals that were too anharmonic mostly came out at 0.4 to 0.9 times their measured conductivities, but CuI at 4 times. The force constants were fitted to the forces in 66 randomly displaced supercells, with Born charges found by perturbation theory with PBEsol+U, on the crystal as relaxed in that, with a U of 3.9 eV on Mn.", "By direction, the solution came to 2.17 W/(m K) in the plane of a and b, and 3.03 along c.", "The heat capacity is 2.85 MJ/(m³ K). In displacements as large as classical thermal motion's, the cubic forces are 35% of the harmonic ones. The strongest bonds set that figure, which says little of a loosely held atom. Over all the modes, most of which carry little heat, the phonons' widths are on average 9.8% of their frequencies, and would be 6.0% without four-phonon scattering. Four-phonon collisions make 28% of the scattering of those that carry the heat.", "Half of the heat is carried by phonons below 74 cm⁻¹, and nine tenths below 206, in a spectrum that reaches 493. Half is carried by free paths of over 3.1 nm, in modes that hold 2.4% of the heat capacity. Half is carried by phonons that are faster than 2.7 km/s, and half by those that live longer than 1.1 ps. These medians follow whichever modes still carry the heat, so more scattering can raise them.", "By frequency, in steps of 50 cm⁻¹ from zero, the shares of the heat are 31, 32, 12, 13, 5 and 3%, with 3% above 300. By branch, counted from the lowest at each wavevector, the first 6 carry 22, 15, 8, 6, 4 and 3%, and the other 48 together 41%.", "These are the 8 modes with the largest shares of the heat on this mesh of 405 wavevectors, each with its number of equivalent wavevectors, its frequency, speed and lifetime, and their joint share: branch 1 at q = (1/9, 0, 1/5), ×8, 27 cm⁻¹, 2.7 km/s, 13 ps, 3.0%; branch 3 at q = (0, 0, 1/5), ×2, 44 cm⁻¹, 6.7 km/s, 8.2 ps, 3.0%; branch 1 at q = (1/9, 0, 0), ×4, 20 cm⁻¹, 2.7 km/s, 19 ps, 2.7%; branch 4 at q = (1/9, 0, 1/5), ×8, 58 cm⁻¹, 5.9 km/s, 2.4 ps, 2.7%; branch 2 at q = (1/9, 0, 1/5), ×8, 37 cm⁻¹, 3.8 km/s, 4.7 ps, 2.1%; branch 1 at q = (2/9, 1/9, 0), ×8, 42 cm⁻¹, 5.2 km/s, 3.1 ps, 2.0%; branch 1 at q = (2/9, 1/9, 1/5), ×16, 41 cm⁻¹, 3.4 km/s, 3.8 ps, 2.0%; branch 2 at q = (1/9, 1/9, 1/5), ×8, 42 cm⁻¹, 3.5 km/s, 5.8 ps, 2.0%. The modes nearest Γ also stand for the longer waves that the mesh misses, so their shares, and those of the lowest frequencies, depend on the mesh. The four-phonon rates are sampled at random, so the lifetime and share of a mode that is scattered mostly that way can be far off.", "It would be 33% higher without four-phonon scattering, the same with one isotope of each element, and the same by relaxation times, which treat every collision as resisting the flow. Tunnelling between modes gives 34% of it, or 0.84 W/(m K), which is left out of the shares of the heat above. Our own correction for the longest sound waves, which phono3py's mesh samples poorly, gives 6% of the conductivity. In grains of 100 nm, whose walls scatter every phonon, it is 2.30 W/(m K), or 94% as much. That includes 0.84 W/(m K) of tunnelling, which was calculated again with the walls' scattering added to the modes' widths. Of the heat in those grains, tunnelling aside, half is carried below 82 cm⁻¹ and nine tenths below 214, and the lowest three branches carry 42%. With tunnelling, the conductivity within such a grain is 2.04 W/(m K) along a, 2.04 along b and 2.81 along c. Tunnelling isn't calculated again for the mean values without four-phonon scattering and with one isotope of each element, but is held at 0.84 W/(m K).", "By the fitted force constants, the lowest optical mode at Γ is 43 cm⁻¹, moving the atoms mostly perpendicular to c, with 100% of its kinetic energy on F (62% on F2 and 38% on F1); and the lowest mode of the waves that double the cell, at A, is 42 cm⁻¹, moving the atoms mostly perpendicular to c, with 53% of its kinetic energy on F (39% on F2 and 14% on F1), 32% on Ca and 15% on Mn. A mode can be low because its atoms are heavy, so these shares needn't show which atom is held most loosely.", "At 600 K its phonons are strongly damped. Heat then also shifts their frequencies, which is left out, and can change the value by a third or more.", "A separate calculation of its harmonic spectrum, by frozen waves, found no imaginary mode at its own wavevectors."]}, "run_times": {"this_property": ["Drawing of randomly displaced supercells: 1 s on 4 vCPUs (Intel Xeon).", "r²SCAN+U single point, 70 runs (spin-polarised): from 14 s (54 atoms, 2×2×2 k-mesh) to 48 s (90 atoms, 8 k-points) on 16 vCPUs (AMD EPYC), summing to 31 min.", "PBEsol+U single point, 2 runs (18 atoms, spin-polarised): 18 s (75 k-points) and 31 s (144 k-points) on 4 vCPUs (AMD EPYC).", "PBEsol+U relaxation (18 atoms, 75 k-points, spin-polarised, 4 steps): 11 s on 16 vCPUs (AMD EPYC).", "PBEsol+U single point with band energies (18 atoms, 144 k-points, bands at 46 k-points, spin-polarised): 22 s on 16 vCPUs (AMD EPYC).", "PBEsol+U single point with band energies (18 atoms, 144 k-points, bands at 15 k-points, spin-polarised): 44 s on 4 vCPUs (AMD EPYC).", "PBEsol+U DFPT permittivity and Born charges with their ground state (18 atoms, 75 k-points, further k-points of its own for the field's response, spin-polarised): 28 s on 16 vCPUs (AMD EPYC).", "phono3py and FourPhonon, phonon Boltzmann transport with three-phonon scattering and randomly sampled four-phonon processes, after a fit of force constants to given forces (18 atoms, 405 three-phonon q-points): 2.1 min on 16 vCPUs (AMD EPYC).", "Together these used 9.2 vCPU-hours."]}}